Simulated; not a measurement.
{"film": "amorphous Ga–Zn oxide (Ga:Zn = 1:5)", "defect": "a doubly ionised oxygen vacancy", "series": "Oxygen vacancies in whole cells of amorphous In–Ga–Zn oxides, from film to film", "method": "Plane-wave PAW DFT in our DFT code, at the one k-point (¼, ¼, ¼) and at the film's own fixed lattice. r²SCAN found the structures, with the middle of a smooth cutoff at 330 eV in the searches and then at 540 eV. HSE06, DD-PBE0 and HISS are single points at those structures, at 510 eV. DD-PBE0 has 1/ε∞ = 0.288 of exact exchange, by the film's calculated ε∞, and HISS is a double range-separated hybrid. An even number of electrons was relaxed without spin, and then tested for a lower magnetic state in r²SCAN, but not in the hybrids. \"HSE06, relaxed\" has each structure converged again in HSE06. The search alone was at the k-point (½, ½, ½). A site is named by the metals about its O in the perfect film. A vacancy's site is the O's place that is left over when all O are matched to those by the least movement. The vacancy was relaxed at every O, and again with each near O halfway into it. Further starts came from a learned potential, which relaxed nine hard shakes at every O, and annealed the 16 lowest sites for 16 ps at up to 900 K. The neutral vacancy was relaxed at every O and about the lowest ionised forms, with metals drawn together, but had no anneal of its own, which may raise the level. A neutral form counts only if it keeps its electrons, though one that gives them to the conduction band may lie lower. A minimum or a hop wasn't kept if its atoms that move over 0.5 Å (16 or more, for a neutral form) form a chain across the cell, and so join their own images. A glass can relax for good when it's disturbed. So at low or limiting minima the defect was undone and the film relaxed, and any gain of over 0.05 eV was added back there, and at each minimum that is nearer to that film than to the first. That test can miss a gain, so a low site may still owe some of its depth to one. It can also find a gain that a form hadn't taken, which puts that form too high. A vacancy's O was put back in its own place and in other holes, 24 of them for the lowest sites. A minimum's chain across the cell was counted from the first film. But once the search had ended, up to two refused minima of charge +2 were tested further, if they lay over 0.05 eV under the lowest and had no chain as counted from a film that had relaxed for good. Each was kept if it stayed that low after more tests for a gain, and also after allowing for its change against plain vacancies in a cell four times as large. A gain that those tests found was also added back at any kept minimum that is nearer to its film than to every earlier one. The table's energies are r²SCAN single points at 540 eV on the search's structures. An O's lowest minimum may also be one that the search for hops came upon, and the low sites were searched hardest. The cell's lowest were relaxed again at 540 eV. A linear fit of ours, of the hybrids' energies to interatomic distances, then picked any further minima of charge +2 that a hybrid might put under the lowest, and up to three of those were converged too. One was passed over if it lay in another relaxed film, or if its own or a neighbour's undoing showed a gain in r²SCAN, or by that fit one of over half its depth in a hybrid. No value is the fit's. A formation energy has the Fermi level at the same method's conduction edge, with the atoms at rest, counts O from ½O₂ and H from ½H₂, and has Kumagai and Oba's correction for a charge's images, as the mean over the cell's converged structures at that charge. The level is the Fermi level at which the lowest forms that were found at the two charges tie, wherever they lie in the cell. It's counted from that edge, so one in the gap is negative. Lengths, charges and harmonic wavenumbers are r²SCAN's. In, Ga and Zn count as bonded to O within 2.65, 2.35 and 2.5 Å, and to H within 2.45, 2.2 and 2.25. A bond to O is broken or made if it passes that by 0.15 Å on both sides.", "film's_making": "The film is modelled by 7 cubic, periodic and stoichiometric cells of 150 atoms, with no surface and no hydrogen of their own. A learned potential cooled each from a melt, at 30 K/ps from 1,900 to 700 K, at no pressure. Most compositions were cooled more slowly, but those like this one then tend to crystallise. 1 more of this film's cells was dropped for beginning to crystallise. r²SCAN relaxed the cells to zero pressure, though a cube keeps a shear stress of about 1 GPa, and aged them: it put a vacancy (neutral, and +2) or a proton at each O, or a hydride beside each metal atom, relaxed, undid that and relaxed again, and kept any form that was over 0.04 eV lower with no O–O or metal–metal bond. A wider search can still find lower ones. A sputtered or ALD film isn't made so, and its structure may differ.", "known_errors": "In six cells of different compositions, r²SCAN's search for the ionised vacancy went on with more starts at every O, about 65% more hops and a longer anneal at 1,000 K, which lowered the lowest site in two, by 0.05 and 0.15 eV (2 and 10% of the long-range barrier). None of those cells was of lowered density. A minimum that is nearer to several relaxed films than to the first takes the greatest of their gains, which may be too much. At the search's own sites every method takes r²SCAN's gain, which the lowest has in about a third of the cells. Some of a site's depth in a hybrid may be a gain of the film's that r²SCAN lacks. The remaining tests were of defects at single sites in such films. Forms in five compositions were relaxed again in cells eight times as large, in r²SCAN at the lower cutoff and with no new search. Some bare vacancies then gave their electrons to the band, and fell by 0.4 to 1.5 eV (30% of r²SCAN's gap or more), so the small cell can hold forms that a film wouldn't. They were all three neutral ones whose filled level lay within 0.3 eV of the conduction edge, three of 13 from there to 0.7, and seven of nine at +1 within 0.6, but none of 13 deeper forms. With electrons kept at the defect, 39 levels moved by 0.05 eV (root mean square; 4% of that gap), and 81 formation energies by 0.06, but 20 others, in which more than five atoms move over 0.5 Å, by 0.18 (15%). At the same structures, 16 r²SCAN levels differed in VASP by 0.04 eV, and 40 formation energies by 0.07 (root mean squares; 3 and 5% of the gap). From each method's conduction edge, 29 levels lay on average 0.57 eV higher in r²SCAN than in the RPA with G₀W₀'s edge, and 0.40 higher in HSE06 (19 and 14% of G₀W₀'s gap). DD-PBE0's and HISS's differed from the RPA's by 2 and 5% of it (root mean squares), though their gaps are 17% wider.", "lab_check": "We found no measured thermodynamic level or formation energy of this defect in an amorphous film, so those and their trends with composition are unchecked. In crystalline ZnO, each method makes the vacancy deep, with no stable +1 charge, as is observed. Its filled level's depth there was 32% (1.0 eV) less than its absorption peak's energy in HSE06, which misses our bar of 0.8 eV, and 9 to 11% less in DD-PBE0 and HISS. With no bar set, 53 neutral vacancies' filled levels in amorphous InGaZnO₄ were compared with the mean optical depths of states in two sorts of transistor, which were put down to vacancies only by comparison with DFT. On average HSE06's were 17 and 31% too shallow, DD-PBE0's 36 and 13% too deep, and HISS's within 15%. HSE06's gap of amorphous InGaZnO₄ is 21% under measured ones, and DD-PBE0's and HISS's are 8 to 9% over.", "cell": {"name": "cell 6", "atoms": "Ga12 Zn60 O78", "side_Å": 12.24, "film's_density_g/cm³": 5.27, "defects_per_cm³": "5e+20"}, "table_in_r²SCAN": {"columns": "the O that was taken out and its metals; after a plain relaxation, the O whose place is vacant, the furthest move of an atom in Å and the energy; and the energy of the lowest minimum that was found with the first O's place vacant. Energies are in eV, over the table's lowest.", "rows": ["72 Ga2Zn 72 1.1 1.71 1.22", "73 GaZn3 73 0.8 1.39 1.05", "74 Zn4 74 1.2 2.42 2.17", "75 Ga3 75 1.6 1.19 1.19", "76 Zn4 76 0.9 2.18 2.18", "77 Zn4 77 1.1 2.50 2.21", "78 Zn4 78 0.6 0.96 0.31", "79 Ga2Zn2 110 2.4 1.22 2.55", "80 GaZn2 80 1.4 1.81 1.24", "81 Zn4 81 0.9 0.76 0.61", "82 Ga2Zn2 82 1.1 0.40 0.33", "83 Zn4 83 1.1 1.61 1.61", "84 GaZn2 84 1.4 1.57 1.57", "85 GaZn3 85 0.8 1.16 1.02", "86 Zn4 86 1.0 2.01 2.01", "87 GaZn3 91 2.7 1.19 1.88", "88 Zn4 88 0.5 2.17 1.59", "89 Zn4 89 0.8 1.49 1.38", "90 GaZn3 90 1.0 1.33 1.26", "91 GaZn2 91 1.0 1.19 0.95", "92 GaZn3 92 0.9 2.64 2.59", "93 Zn4 93 0.6 0.34 0.34", "94 GaZn3 94 0.9 1.94 1.94", "95 Zn4 95 0.8 2.23 1.95", "96 GaZn3 126 1.9 1.48 1.16", "97 Zn4 97 1.4 2.55 2.47", "98 GaZn3 98 1.1 2.88 2.88", "99 GaZn3 99 0.6 1.71 1.22", "100 GaZn3 100 1.5 1.79 1.76", "101 Zn4 101 0.8 1.69 1.69", "102 GaZn3 102 1.0 2.57 2.00", "103 GaZn3 103 0.8 1.22 0.50", "104 Zn4 104 0.6 2.64 2.60", "105 GaZn3 105 1.1 1.31 1.28", "106 GaZn3 106 1.4 1.33 1.19", "107 GaZn3 107 1.5 1.97 1.97", "108 Zn4 108 1.1 1.31 1.28", "109 Zn5 109 0.9 1.07 1.07", "110 Zn4 110 1.2 0.62 0.60", "111 GaZn3 111 1.0 1.36 1.36", "112 GaZn3 112 0.9 2.79 2.79", "113 GaZn3 110 1.5 1.22 1.76", "114 GaZn2 114 0.8 1.80 1.80", "115 Zn4 115 1.2 1.82 0.38", "116 GaZn3 116 1.2 2.38 2.13", "117 Zn4 117 0.9 1.39 0.99", "118 Ga2Zn2 82 2.5 0.56 3.54", "119 Zn4 119 1.2 1.52 1.26", "120 GaZn3 120 1.6 2.53 2.53", "121 Zn4 121 1.3 2.30 2.30", "122 GaZn3 122 1.1 1.01 0.67", "123 GaZn2 123 1.3 1.29 0.37", "124 GaZn3 124 0.6 1.53 0.96", "125 Zn4 125 1.0 1.55 1.52", "126 Ga2Zn 126 1.0 1.06 0.53", "127 Zn4 127 0.6 2.64 2.06", "128 Zn4 128 1.8 1.11 1.11", "129 Zn4 129 1.5 0.79 0.00", "130 Zn4 130 1.0 2.82 2.52", "131 GaZn2 131 1.8 1.19 1.16", "132 GaZn3 132 0.9 2.37 2.37", "133 GaZn2 82 2.3 0.55 2.73", "134 GaZn2 134 1.2 1.27 1.08", "135 Zn5 135 0.8 1.75 0.85", "136 Zn4 136 0.7 1.20 1.08", "137 Zn4 137 0.7 1.51 0.73", "138 GaZn2 138 1.1 2.56 1.92", "139 GaZn2 139 0.7 2.07 1.97", "140 GaZn2 140 1.2 2.50 2.19", "141 GaZn2 141 0.8 1.88 1.51", "142 Zn4 142 1.0 1.81 1.81", "143 GaZn3 145 1.6 1.85 2.60", "144 GaZn2 144 1.4 1.85 1.85", "145 Zn3 145 1.3 1.39 1.39", "146 Zn4 146 1.1 0.62 0.60", "147 Zn4 147 1.4 1.95 1.95", "148 GaZn3 126 1.9 0.82 2.23", "149 GaZn3 149 1.0 1.67 0.88"], "after_a_plain_relaxation": {"mean_eV": 1.64, "standard_deviation_eV": 0.62, "mean_by_metals_eV": {"Ga2Zn2": "0.73 at 3 sites", "GaZn2": "1.66 at 13 sites", "Zn4": "1.68 at 30 sites", "GaZn3": "1.75 at 26 sites"}}}, "cell's_gap_eV": {"r²SCAN": 1.38, "HSE06": 2.57, "DD-PBE0": 3.63, "HISS": 3.46, "HSE06, relaxed": 2.59}, "lowest_at_charge_+2": [{"site": "O 129 (Zn4)", "its_metals_in_the_perfect_film_(and_how_many_O_each_has)": "Zn at 1.94 Å (4 O), Zn at 1.94 Å (4 O), Zn at 2.00 Å (4 O), Zn at 2.01 Å (4 O)", "film's_change": {"furthest_move": "Zn by 2.15 Å", "move_over_0.5_Å": "19 Zn, 17 O and 2 Ga", "bonds_broken": "3 Ga–O and 22 Zn–O", "bonds_made": "1 Ga–O and 23 Zn–O"}, "atoms_within_3.5_Å_xyz": "O 1.57 0.52 -0.40; Zn 0.89 1.20 1.31; Zn 1.37 -1.47 -0.50; Zn 0.74 1.18 -1.99; Zn -2.20 0.68 1.04; O -0.93 2.10 1.08; O -1.09 1.72 -1.53; O -1.77 -1.87 -0.07; O 1.15 -2.06 1.52; O 0.28 -2.25 -2.00; Zn -0.24 -1.25 2.77; O 0.59 0.42 3.01; O -2.24 -0.74 2.49; Zn -0.83 -1.03 -3.17; Ga -0.82 3.30 -0.61", "formation_energy_eV": {"r²SCAN": 1.98, "HSE06": 2.26, "DD-PBE0": 3.2, "HISS": 3.22, "HSE06, relaxed": 2.27}, "notes": ["The site and the change that are given are counted from the first film, by which this form spans the cell. It lies nearer to a film that has itself relaxed, in which it's the vacancy of an O on Zn5, 7.7 Å from that site, and moves one atom by over 0.5 Å. It was kept after the search had ended, so no hop from it or neutral form about it was tried, and the barrier and D take the search's way across, which wasn't sought in its own film.", "In r²SCAN at the search's settings it lies 0.33 eV (21% of the long-range barrier) under the lowest site that the search kept. Relaxed again in a cell four times as large, where its form may change, it rises by 0.06 eV (4%) against plain vacancies, which isn't included.", "Its own film has gained 0.17 eV in the search's r²SCAN, and at the higher cutoffs 0.12 eV in r²SCAN, 0.13 eV in HSE06, 0.16 eV in DD-PBE0 and 0.37 eV in HISS. Each method had its own gain added back, with HSE06's for relaxed HSE06. A further 0.09 eV was added in every method, for a lower film that its own or another minimum's test found. For D that gain is a free energy, with both films' vibrations, and is never under zero. The search's own sites lack those corrections, so their shares of the time don't quite compare, and for D at the edge the neutral form has the vibrations of the lowest of them."]}, {"site": "O 78 (Zn4)", "its_metals_in_the_perfect_film_(and_how_many_O_each_has)": "Zn at 1.96 Å (4 O), Zn at 1.99 Å (4 O), Zn at 2.04 Å (4 O), Zn at 2.05 Å (4 O)", "film's_change": {"furthest_move": "O by 1.57 Å", "move_over_0.5_Å": "5 O and 7 Zn", "bonds_broken": "2 Ga–O and 8 Zn–O", "bonds_made": "1 Ga–O and 8 Zn–O"}, "atoms_within_3.5_Å_xyz": "Zn 0.79 1.83 1.03; Zn -2.16 0.85 -0.11; O -0.77 2.23 0.03; Zn -0.17 -0.11 -2.54; O -2.12 -0.23 1.50; Zn -1.17 -1.90 1.38; O -1.94 0.08 -1.86; O 0.81 -2.11 1.45; O 2.47 1.03 1.00; Zn 2.13 -0.65 1.83; Zn 1.24 -2.57 -0.48; O 0.46 -2.19 -2.28; O -1.87 -2.77 -0.35; O 1.49 0.91 -2.94", "formation_energy_eV": {"r²SCAN": 2.33, "HSE06": 2.6, "DD-PBE0": 3.53, "HISS": 3.5, "HSE06, relaxed": 2.62}, "notes": ["Here or in a minimum beside it the film itself has relaxed for good, for which 0.21 eV, from the search, was added to every method's energy."]}], "lowest_at_charge_0,_from_198_starts": [{"site": "O 91 (GaZn2)", "trapped_electrons": {"of_the_highest_filled_level": "Zn with 3 O has 22% (and gains 0.54 e), Zn with 3 O has 21% (and gains 0.51 e)", "closest_of_those_metals": "Zn–Zn at 2.42 Å, against 3.19 in the perfect film"}, "film's_change": {"furthest_move": "Ga by 0.44 Å"}, "atoms_within_3.5_Å_xyz": "Zn 0.77 -0.36 -1.34; Zn -1.49 -0.46 -0.48; Ga 1.55 -0.83 1.66; O 2.38 -0.64 0.04; O -2.04 -0.06 1.55; Zn -0.88 1.45 2.13; O 0.98 0.76 2.44; Zn -0.08 -2.75 -0.36; O 0.39 -2.25 1.61; O -2.03 -2.37 -0.31; O 1.30 -2.36 -1.69; Zn -1.25 -1.61 2.49; O -0.18 3.00 1.22; O 1.59 0.55 -2.85; O -2.67 -0.12 -2.24", "formation_energy_eV": {"r²SCAN": 2.86, "HSE06": 2.72, "DD-PBE0": 2.8, "HISS": 3.11, "HSE06, relaxed": 2.71}}, {"site": "O 128 (Zn4)", "trapped_electrons": {"of_the_highest_filled_level": "Zn with 2 O has 16% (and gains 0.64 e), Zn with 3 O has 11% (and gains 0.28 e), Zn with 3 O has 10% (and gains 0.32 e)", "closest_of_those_metals": "Zn–Zn at 2.41 Å, against 2.89 in the perfect film"}, "film's_change": {"furthest_move": "O by 1.04 Å", "move_over_0.5_Å": "4 O, 3 Zn and 1 Ga", "bonds_broken": "2 Ga–O and 3 Zn–O", "bonds_made": "3 Zn–O"}, "atoms_within_3.5_Å_xyz": "Zn 0.32 1.34 -0.72; Zn -0.35 -0.96 -1.44; Zn 1.86 -0.43 -0.17; O -0.90 -2.44 -0.18; Zn 0.70 0.56 2.68; Zn -1.69 -1.80 1.51; O 2.36 0.07 1.77; O -0.17 2.24 2.13; O -0.51 -0.95 2.92; O -0.76 2.21 -2.12; O -2.33 -0.81 -1.98; O 2.24 -2.25 0.26; O 1.46 2.83 -0.43; Zn -2.40 1.11 -1.88; O 0.84 -1.14 -2.95; O -2.92 1.86 -0.03", "formation_energy_eV": {"r²SCAN": 3.18, "HSE06": 3.05, "DD-PBE0": 3.14, "HISS": 3.44, "HSE06, relaxed": 3.04}}], "level_(+2/0)_from_the_conduction_edge_eV": {"r²SCAN": 0.44, "HSE06": 0.23, "DD-PBE0": -0.2, "HISS": -0.05, "HSE06, relaxed": 0.22}, "methods_agree_on_its_sign": false, "notes": ["The defect was undone at 62 minima of charge +2, and gains of up to 1.04 eV were added back at 155 of all 629."], "run_times": ["rough r²SCAN relaxations of a search, in our DFT code, 98 runs (149 to 150 atoms): 62 to 1,453 s each on 4 vCPUs (AMD EPYC, Intel Xeon).", "relaxations with a learned potential, and not DFT, 2 runs (149 atoms): 29 to 46 s each on one shared H100.", "rough r²SCAN relaxations of a search, in our DFT code, 3 runs (149 atoms): 20 to 21 s each on one H200.", "anneals by molecular dynamics, and relaxations with a learned potential, and not DFT, 2 runs (149 atoms): 131 to 189 s each on one shared H100.", "r²SCAN single points at the search's sites, with the search for lower states, in our DFT code, 7 runs (149 atoms): 9 to 72 s each on one H100.", "r²SCAN relaxation and single point, in our DFT code, 14 runs (149 to 150 atoms): 126 to 641 s each on 8 vCPUs (AMD EPYC, Intel Xeon).", "single points in HSE06, DD-PBE0, HISS, with the search for lower states, in our DFT code, 7 runs (149 to 150 atoms): 36 to 120 s each on one H100.", "HSE06 relaxation and single point, in our DFT code, 6 runs (149 to 150 atoms): 18 to 27 s each on one H100.", "single points in r²SCAN, HSE06, DD-PBE0, HISS, with the search for lower states, in our DFT code (150 atoms): 99 s on one H100.", "single points in HSE06, with the search for lower states, in our DFT code (150 atoms): 33 s on one H100.", "single points in HSE06, DD-PBE0, HISS, with the search for lower states, in our DFT code, 15 runs (149 atoms): 472 to 2,009 s each on 16 vCPUs (AMD EPYC, Intel Xeon).", "HSE06 relaxation and single point, in our DFT code, 7 runs (149 atoms): 248 to 1,133 s each on 16 vCPUs (AMD EPYC, Intel Xeon).", "the whole cell's rough r²SCAN force constants, by finite differences, in our DFT code, 9 runs (149 atoms): 4,480 to 8,342 s each on 4 vCPUs (AMD EPYC, Intel Xeon).", "r²SCAN saddle search and single point, in our DFT code, 8 runs (149 atoms): 164 to 462 s each on 8 vCPUs (AMD EPYC, Intel Xeon).", "HSE06 saddle search and single point, in our DFT code, 8 runs (149 atoms): 321 to 1,787 s each on 16 vCPUs (AMD EPYC, Intel Xeon).", "the whole cell's rough r²SCAN force constants, by finite differences, in our DFT code, 11 runs (149 to 150 atoms): 98 to 139 s each on one H100.", "the molecule O₂ in each method, in our DFT code (2 atoms): 270 s on 8 vCPUs (AMD EPYC)."]}